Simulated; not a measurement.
{"material": "amorphous SiO₂/largely crystalline HfO₂ with an oxide layer of 50% Ta and 50% Tl", "family": "dipole layers between amorphous silica and largely crystalline hafnia", "design": {"dopant": "Tl", "codopant": "Ta", "share": 50}, "added_cations_1e14_per_cm2": {"Ta": 3.63, "Tl": 3.63}, "method": "Learned potentials made this structure. NEP89 quenched the two films, and PET-MAD relaxed them, and then, with every mass set to 25 u, melted the middle of the stack at 5000 K, held it at 3200 K for 4.5 ps, cooled it to 1400 K in 9 ps and then to 100 K, and relaxed it. r²SCAN at 500 eV (PAW, Γ point, dipole correction) then relaxed it for up to 12 steps, towards 0.12 eV/Å. Atoms tagged 0 stayed where the potentials put them, and those tagged 2 moved as one body. The undoped stacks' and crystalline oxides' values were calculated beforehand in the DFT code, with the same PAW files. A threshold shift is the vacuum step of a blank, which is the same stack with a layer of HfO₂, less this stack's.", "check_against_measurements": "This method missed its check: for six elements, differences between mean shifts were 0.32 V off, where 0.25 was allowed and predicting no change gives 0.44. That supports a large change's direction, and not its size. The other quantities are unchecked. No measured shift was compared for Tl.", "limits": "There is no silicon channel, gate metal or fixed charge, and the layer was put at the interface by hand. The potentials have no explicit long-range electrostatics. PET-MAD's energies favour large dipoles more than r²SCAN's do, so it probably exaggerates differences between layers. The slab's free faces can set its gap. The melt's height is fixed by an assumed volume for each oxide, which the added thickness mostly repeats.", "note": "This is one small glass. Its step scatters from glass to glass by 0.6 to 1.2 V, depending on the layer, so only the mean of many is a prediction. A state's shares are as the DFT code divides it among the atoms, and another division would give other shares.", "zero_of_the_shifts": "The blank only adds HfO₂ to HfO₂, which should shift nothing, yet its vacuum step lies 0.26 ± 0.05 V from that of the stack with no layer, for an unknown cause. So the zero of these shifts is unsure by about that much, and those from the blank were mostly more negative than the measured ones.", "threshold_shift_of_all_cells_V": {"mean": -0.627, "standard_error": 0.073, "cells": 128, "mean_from_the_stack_with_no_layer": -0.362}, "r2SCAN": {"vacuum_step_hafnia_less_silica_eV": 0.599, "slab_gap_eV": 3.394, "highest_filled_state_shares": {"O": 0.65, "Si": 0.0, "Hf": 0.05, "Ta": 0.01, "Tl": 0.29}, "lowest_empty_state_shares": {"O": 0.37, "Si": 0.05, "Hf": 0.01, "Ta": 0.38, "Tl": 0.2}, "threshold_shift_V": -1.55, "largest_force_left_eV_per_angstrom": 0.103, "dopants": {"Ta": {"effective_coordination_number": 5.28, "oxygen_bond_angstrom": 1.958, "share_of_its_oxygens_on_Si": 0.26, "share_of_its_oxygens_on_Hf": 0.53}, "Tl": {"effective_coordination_number": 5.57, "oxygen_bond_angstrom": 2.831, "share_of_its_oxygens_on_Si": 0.35, "share_of_its_oxygens_on_Hf": 0.48}}, "Si_O_Si_bridges": 45, "oxygens_on_one_Si": 6, "O_O_bonds": 0}, "structure_from_the_learned_potentials": {"cell_angstrom": [10.5, 10.5, 29.0], "elements": "O O O O Si O O Si O O O Si O O Si O O Si O O O O O O O O O O Si O Si O Si O O Si O Si O O O O Si O Si O O Si O O Si Si Si O O Si O O O O O Si Si O Si Si O Si Si Si O O O O O O O O O O Hf Hf Hf Hf Hf O Hf O O Hf Hf O O O O O O O O Hf O O O Hf Hf O Hf O O Hf Hf O Hf O O Hf O O O O O O Hf O O Hf Hf Hf O O Hf Hf Hf O Hf O O O O O O O O O Ta Tl O Ta O Tl O O O O O O Tl O Ta O O O Tl Ta", "tags": "01000010101100001000110010110110011101110110101010101000111111100011011021212121222121112212122222112212122111122221211112211211211122221111122111111111111111111111", "positions_angstrom": [[1.927, 1.31, 7.434], [9.739, 7.314, 12.496], [3.949, 4.829, 5.663], [0.362, 1.265, 5.313], [1.901, 1.433, 5.801], [4.692, 8.739, 5.178], [7.879, 5.486, 12.088], [2.369, 4.428, 5.793], [1.667, 1.305, 12.627], [0.579, 6.617, 7.236], [2.032, 3.565, 11.35], [6.415, 4.898, 11.77], [9.398, 4.539, 7.014], [5.057, 4.369, 7.863], [8.849, 8.543, 5.858], [2.846, 0.21, 5.286], [0.858, 9.088, 11.586], [0.757, 1.27, 8.55], [10.086, 7.746, 5.137], [2.122, 8.178, 5.658], [0.262, 9.658, 13.877], [10.173, 4.757, 11.487], [7.41, 8.107, 5.226], [7.438, 3.297, 8.239], [5.527, 2.425, 9.714], [5.612, 6.641, 6.472], [4.884, 7.805, 9.264], [10.471, 8.678, 9.157], [5.364, 5.053, 6.432], [3.337, 3.194, 13.77], [5.655, 1.968, 11.288], [6.166, 9.104, 7.297], [8.04, 3.655, 6.762], [6.257, 3.288, 12.098], [0.418, 2.598, 9.521], [8.942, 8.216, 9.068], [9.86, 1.13, 7.746], [1.555, 0.234, 13.896], [2.493, 8.402, 9.773], [4.116, 1.774, 11.756], [2.357, 2.89, 5.239], [7.911, 9.31, 9.725], [9.218, 6.124, 11.466], [6.804, 4.389, 5.951], [2.781, 2.469, 12.409], [1.598, 4.3, 7.248], [6.6, 8.442, 11.798], [5.981, 8.136, 5.989], [8.812, 9.812, 12.143], [1.528, 5.65, 5.038], [7.43, 9.715, 11.277], [9.491, 1.085, 6.158], [6.086, 3.746, 9.0], [8.904, 10.156, 5.707], [3.611, 9.394, 7.484], [0.962, 7.053, 5.719], [6.651, 0.671, 11.386], [0.584, 5.097, 9.33], [8.9, 6.821, 9.982], [1.324, 0.263, 9.642], [6.21, 4.925, 10.118], [10.102, 8.934, 12.579], [3.978, 8.669, 10.358], [8.875, 8.168, 7.432], [4.966, 9.235, 8.376], [0.256, 5.11, 7.752], [5.435, 5.932, 12.539], [0.663, 3.902, 10.481], [3.306, 9.262, 5.885], [1.148, 9.232, 10.043], [4.641, 10.084, 9.753], [8.444, 2.309, 5.938], [2.478, 6.506, 23.9], [4.172, 5.428, 18.316], [2.474, 1.257, 23.903], [4.313, 8.187, 18.421], [5.976, 8.946, 23.959], [2.496, 2.724, 20.099], [4.223, 1.297, 21.949], [9.421, 7.907, 20.001], [9.477, 5.135, 22.429], [4.226, 2.55, 23.533], [0.727, 7.799, 23.53], [9.398, 4.063, 18.381], [7.725, 7.799, 23.53], [9.533, 3.177, 16.544], [0.651, 6.816, 19.764], [0.642, 8.35, 18.228], [7.725, 1.299, 21.948], [0.726, 2.549, 23.531], [0.786, 1.574, 19.893], [2.477, 8.947, 23.962], [2.848, 9.202, 16.53], [0.728, 4.02, 22.142], [0.722, 1.298, 21.947], [2.476, 3.698, 23.96], [9.475, 6.503, 23.901], [7.723, 6.549, 21.946], [0.784, 2.912, 18.301], [2.515, 9.369, 18.568], [5.974, 6.506, 23.9], [9.476, 3.695, 23.954], [7.678, 8.226, 18.186], [2.478, 10.385, 22.434], [0.262, 1.619, 16.697], [5.976, 1.257, 23.903], [5.976, 5.136, 22.43], [7.466, 0.185, 18.42], [9.506, 0.11, 16.788], [7.757, 6.743, 19.78], [4.193, 1.55, 19.845], [7.726, 9.272, 22.143], [5.976, 10.386, 22.433], [9.477, 8.943, 23.954], [5.977, 3.697, 23.957], [7.642, 1.608, 19.825], [4.224, 6.547, 21.944], [2.483, 3.839, 16.456], [3.859, 8.299, 11.892], [2.469, 0.144, 20.324], [2.423, 7.881, 19.99], [4.226, 4.02, 22.143], [4.226, 7.798, 23.531], [9.537, 0.138, 20.162], [7.687, 5.465, 18.149], [7.726, 2.55, 23.531], [9.372, 9.454, 18.484], [5.868, 4.107, 18.498], [4.226, 9.27, 22.144], [0.693, 5.445, 18.267], [2.463, 4.167, 18.579], [4.209, 6.756, 19.839], [9.478, 10.385, 22.431], [0.73, 9.272, 22.144], [2.476, 5.135, 22.43], [7.726, 4.022, 22.142], [5.931, 0.121, 20.327], [9.436, 2.656, 19.904], [4.303, 0.124, 18.448], [5.891, 2.705, 20.069], [9.417, 5.375, 20.231], [9.476, 1.253, 23.903], [0.725, 6.546, 21.946], [7.55, 2.946, 18.247], [5.218, 7.863, 13.137], [7.404, 1.413, 15.907], [2.939, 9.953, 13.978], [3.923, 3.034, 15.641], [6.051, 7.953, 20.064], [3.397, 5.616, 9.692], [5.433, 3.947, 16.146], [4.181, 2.866, 18.187], [2.464, 5.399, 20.278], [5.982, 5.38, 20.211], [4.308, 7.604, 14.742], [5.757, 9.39, 16.657], [7.095, 6.874, 16.086], [4.313, 1.171, 15.686], [5.919, 9.376, 18.672], [1.11, 0.448, 18.235], [5.651, 9.525, 13.928], [1.347, 1.243, 15.132], [1.748, 7.017, 15.79], [4.305, 9.722, 15.436]]}, "structure_after_r2SCAN": {"cell_angstrom": [10.5, 10.5, 29.0], "elements": "O O O O Si O O Si O O O Si O O Si O O Si O O O O O O O O O O Si O Si O Si O O Si O Si O O O O Si O Si O O Si O O Si Si Si O O Si O O O O O Si Si O Si Si O Si Si Si O O O O O O O O O O Hf Hf Hf Hf Hf O Hf O O Hf Hf O O O O O O O O Hf O O O Hf Hf O Hf O O Hf Hf O Hf O O Hf O O O O O O Hf O O Hf Hf Hf O O Hf Hf Hf O Hf O O O O O O O O O Ta Tl O Ta O Tl O O O O O O Tl O Ta O O O Tl Ta", "tags": "01000010101100001000110010110110011101110110101010101000111111100011011021212121222121112212122222112212122111122221211112211211211122221111122111111111111111111111", "positions_angstrom": [[1.927, 1.31, 7.434], [9.623, 7.223, 12.412], [3.949, 4.829, 5.663], [0.362, 1.265, 5.313], [1.901, 1.433, 5.801], [4.692, 8.739, 5.178], [7.766, 5.401, 12.103], [2.369, 4.428, 5.793], [1.467, 1.16, 12.608], [0.579, 6.617, 7.236], [1.889, 3.485, 11.433], [6.331, 4.761, 11.768], [9.398, 4.539, 7.014], [5.057, 4.369, 7.863], [8.849, 8.543, 5.858], [2.846, 0.21, 5.286], [0.782, 9.025, 11.613], [0.757, 1.27, 8.55], [10.086, 7.746, 5.137], [2.122, 8.178, 5.658], [-0.032, 9.58, 13.844], [10.019, 4.674, 11.407], [7.41, 8.107, 5.226], [7.438, 3.297, 8.239], [5.464, 2.357, 9.664], [5.612, 6.641, 6.472], [4.801, 7.773, 9.193], [10.294, 8.692, 9.272], [5.364, 5.053, 6.432], [3.099, 2.866, 13.884], [5.513, 1.87, 11.246], [6.166, 9.104, 7.297], [8.04, 3.655, 6.762], [6.171, 3.154, 12.061], [0.398, 2.594, 9.487], [8.805, 8.167, 9.072], [9.86, 1.13, 7.746], [1.314, 0.077, 13.866], [2.374, 8.386, 9.69], [3.956, 1.736, 11.689], [2.357, 2.89, 5.239], [7.672, 9.193, 9.659], [9.073, 6.039, 11.414], [6.804, 4.389, 5.951], [2.608, 2.311, 12.45], [1.598, 4.3, 7.248], [6.401, 8.343, 11.787], [5.981, 8.136, 5.989], [8.674, 9.686, 11.987], [1.528, 5.65, 5.038], [7.232, 9.587, 11.235], [9.491, 1.085, 6.158], [6.053, 3.687, 8.982], [8.904, 10.156, 5.707], [3.611, 9.394, 7.484], [0.962, 7.053, 5.719], [6.489, 0.562, 11.358], [0.596, 5.084, 9.332], [8.757, 6.73, 9.921], [1.255, 0.232, 9.641], [6.182, 4.836, 10.117], [9.949, 8.841, 12.508], [3.866, 8.604, 10.284], [8.875, 8.168, 7.432], [4.966, 9.235, 8.376], [0.256, 5.11, 7.752], [5.266, 5.731, 12.481], [0.598, 3.871, 10.477], [3.306, 9.262, 5.885], [1.05, 9.208, 10.065], [4.571, 10.04, 9.758], [8.444, 2.309, 5.938], [1.832, 5.861, 23.812], [3.553, 4.795, 18.309], [1.828, 0.611, 23.815], [3.667, 7.56, 18.335], [5.33, 8.301, 23.871], [1.882, 2.104, 19.989], [3.577, 0.651, 21.861], [8.791, 7.293, 19.923], [8.831, 4.49, 22.34], [3.581, 1.904, 23.445], [0.082, 7.153, 23.442], [8.78, 3.417, 18.296], [7.079, 7.154, 23.442], [8.929, 2.509, 16.447], [0.016, 6.198, 19.693], [0.027, 7.723, 18.133], [7.08, 0.654, 21.86], [0.081, 1.903, 23.443], [0.167, 0.947, 19.809], [1.831, 8.301, 23.874], [2.257, 8.706, 16.412], [0.082, 3.375, 22.054], [0.076, 0.652, 21.859], [1.831, 3.052, 23.872], [8.829, 5.858, 23.813], [7.078, 5.903, 21.858], [0.168, 2.283, 18.186], [1.878, 8.746, 18.488], [5.329, 5.86, 23.812], [8.831, 3.049, 23.866], [7.055, 7.576, 18.115], [1.833, 9.74, 22.346], [-0.311, 0.986, 16.596], [5.33, 0.611, 23.815], [5.33, 4.49, 22.342], [6.871, -0.458, 18.351], [8.945, -0.54, 16.672], [7.134, 6.108, 19.714], [3.552, 0.918, 19.747], [7.08, 8.626, 22.055], [5.33, 9.74, 22.345], [8.831, 8.298, 23.866], [5.331, 3.052, 23.869], [7.02, 0.972, 19.747], [3.578, 5.901, 21.856], [1.961, 3.55, 16.395], [3.715, 8.124, 11.779], [1.843, -0.491, 20.224], [1.785, 7.268, 19.916], [3.58, 3.374, 22.055], [3.58, 7.152, 23.442], [8.92, -0.488, 20.06], [7.052, 4.839, 18.056], [7.081, 1.904, 23.443], [8.74, 8.824, 18.398], [5.284, 3.519, 18.432], [3.58, 8.624, 22.056], [0.047, 4.826, 18.188], [1.806, 3.589, 18.502], [3.567, 6.148, 19.779], [8.832, 9.739, 22.343], [0.084, 8.626, 22.056], [1.831, 4.489, 22.342], [7.08, 3.376, 22.054], [5.293, -0.507, 20.231], [8.83, 2.021, 19.813], [3.688, -0.498, 18.346], [5.23, 2.068, 19.94], [8.771, 4.742, 20.132], [8.831, 0.607, 23.815], [0.08, 5.9, 21.858], [6.946, 2.317, 18.19], [4.979, 7.664, 13.132], [6.876, 0.87, 15.785], [2.638, 9.701, 13.875], [3.438, 2.566, 15.836], [5.416, 7.331, 19.992], [3.438, 5.527, 10.07], [4.965, 3.5, 16.234], [3.514, 2.233, 17.986], [1.796, 4.791, 20.193], [5.381, 4.764, 20.138], [3.811, 7.286, 14.515], [5.203, 8.729, 16.617], [6.504, 6.296, 16.02], [3.889, 0.688, 15.733], [5.298, 8.739, 18.614], [0.512, -0.161, 18.143], [5.352, 9.223, 14.031], [1.075, 0.992, 15.175], [1.316, 6.306, 15.746], [3.772, 9.277, 15.466]]}, "run_times": ["melt and quench of 2 cells with the learned potential PET-MAD, 64 runs (164 atoms): 2,117 to 5,622 s each on 4 vCPUs (AMD EPYC, Intel Xeon).", "r²SCAN relaxation, 128 runs (164 atoms): 115 to 777 s each on 16 vCPUs (AMD EPYC, Intel Xeon).", "HSE06 single point, 4 runs (164 atoms): 643 to 810 s each on 16 vCPUs (AMD EPYC)."]}